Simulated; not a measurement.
{"material": "amorphous Hf₅₇Si₂₃Ti₁₃Al₇ oxide", "family": "amorphous high-κ oxides", "design": {"base": "Hf", "second": "Al", "second_percent": 7, "third": "Si", "third_percent": 23, "fourth": "Ti", "fourth_percent": 13, "nitrogen": 0}, "nominal_atomic_percent": {"Al": 2.36, "Hf": 19.22, "O": 66.27, "Si": 7.76, "Ti": 4.38}, "method": "One cell of this glass, which learned potentials quenched from the melt and DFT then relaxed. One cell's values scatter about the glass's. Springs kept the hot anions from pairing. So fast a quench leaves more disorder than a real glass has, and the composition may really crystallise or unmix. VASP then calculated the cells in r²SCAN+rVV10 at one k-point, without spin. A cell counts as relaxed if no force is over 0.15 eV/Å. A learned potential proposes how the ions follow a strain or a field, and directions in which it slides are pinned. That can leave one cell's modulus a fifth too high. The moduli are Voigt's averages, an upper bound. Neighbours are counted within 1.32 times the cation's usual distance to its three nearest anions, and their means are over the cations. The mean bond length averages each kind of bond's median. The formation energy is from the elements' crystals and molecules, whose runs had their own cutoff and k-meshes, with no correction. The electrons' responses are plain r²SCAN's. The spectrum is of independent electrons on a finer mesh, with the empty bands raised by HSE06's shift. Tauc's line is fitted where α is 30,000 to 200,000 per cm, and no gap is given where it ends well below the cells' lowest transitions. The index is at 633 nm, from ε∞ in a finite field, with that spectrum's dispersion.", "check_against_measurements": {"summary": "Against measurements on dense films and bulk glasses of oxides and oxynitrides, this method's mean error, and its root-mean-square error in a change, were: density 1% low and 5% (45 cases); Young's modulus 18% low and 21% (29 cases); index 1% high and 3% (34 cases); dielectric constant κ 3% low and 37% (76 cases); Tauc gap 13% low and 23% (31 cases, and 1 with no value). Over amorphous materials of all sorts, they were 1% high and 2% for 50 bond lengths, and 1% high and 13% for 53 coordination numbers. No formation energy or thermal conductivity was compared.", "properties": {"density": {"bar": "met", "least_change_taken_as_resolved": "12%"}, "Young's modulus": {"bar": "missed, with an error in a change of 21% (23% among films), against a bar of 11% and 64% for predicting no change", "least_change_taken_as_resolved": "26%"}, "refractive index": {"bar": "missed, with an error in a change of 4.1% among films, against a bar of 3.5% and 19% for predicting no change", "least_change_taken_as_resolved": "7%"}, "dielectric constant κ": {"bar": "missed, with an error in a change of 37% (45% among films), against a bar of 15% and 90% for predicting no change", "least_change_taken_as_resolved": "57%"}, "Tauc gap": {"bar": "missed, with an error in a change of 23%, against a bar of 9% and 39% for predicting no change", "least_change_taken_as_resolved": "26%"}, "mean bond length": {"bar": "missed, with an error in a change of 2.7% among films, against a bar of 2% and 22% for predicting no change", "least_change_taken_as_resolved": "4%"}, "mean coordination number": {"bar": "missed, with an error in a change of 13% (15% among films), against a bar of 10% and 69% for predicting no change", "least_change_taken_as_resolved": "17%"}}}, "atoms_in_the_cell": {"Al": 2, "Hf": 20, "O": 67, "Si": 8, "Ti": 4}, "density_g_per_cm3": 6.632, "youngs_modulus_gpa": 89.533, "mean_coordination": 5.412, "mean_bond_length_angstrom": 1.985, "formation_energy_ev_per_atom": -3.413, "bulk_modulus_gpa": 79.771, "shear_modulus_gpa": 34.097, "failures": [], "structure_from_the_learned_potential": {"cubic_cell_side_angstrom": 10.921, "positions_angstrom": {"Al": [[7.018, 3.054, 8.726], [4.991, 5.14, 3.504]], "Hf": [[5.723, 3.21, 0.851], [9.481, 1.465, 7.792], [1.577, 6.601, 8.793], [4.73, 2.578, 4.798], [1.489, 0.483, 9.106], [9.01, 7.492, 5.97], [1.035, 9.891, 1.41], [7.364, 6.251, 1.428], [8.202, 9.543, 2.819], [8.126, 4.739, 4.735], [4.15, 2.864, 8.785], [1.064, 3.517, 6.859], [6.572, 9.07, 10.835], [4.175, 6.194, 0.037], [9.802, 9.211, 8.793], [9.074, 0.176, 0.233], [0.1, 5.963, 1.323], [1.203, 3.767, 10.028], [1.541, 8.982, 6.036], [1.485, 4.011, 3.306]], "O": [[4.86, 9.744, 0.883], [1.012, 7.886, 1.749], [6.033, 7.007, 10.88], [1.639, 0.675, 2.518], [0.206, 2.162, 9.136], [8.2, 8.219, 7.772], [10.307, 4.412, 10.919], [2.218, 10.077, 7.688], [2.828, 9.205, 2.709], [9.972, 9.96, 1.873], [6.769, 8.218, 1.993], [6.006, 4.162, 4.611], [5.96, 6.817, 8.239], [8.668, 8.501, 4.386], [7.27, 5.742, 6.364], [3.678, 3.844, 3.632], [0.034, 10.386, 10.454], [6.668, 2.367, 2.404], [3.954, 0.794, 8.568], [3.369, 7.108, 9.492], [1.969, 5.864, 2.619], [7.49, 5.89, 3.337], [9.158, 2.112, 0.664], [1.942, 1.645, 7.176], [10.753, 10.818, 7.914], [8.606, 0.342, 9.262], [2.31, 10.864, 0.141], [2.238, 7.184, 6.922], [3.748, 7.293, 1.719], [7.283, 2.064, 7.337], [1.81, 4.773, 5.383], [8.656, 3.225, 9.22], [9.679, 5.801, 5.352], [2.569, 2.189, 10.1], [8.548, 8.964, 10.379], [10.647, 4.694, 2.76], [10.17, 2.913, 6.618], [4.284, 1.925, 1.464], [8.344, 0.448, 3.443], [0.44, 4.924, 8.32], [5.875, 4.236, 8.148], [5.968, 2.355, 9.929], [3.678, 9.562, 5.823], [6.139, 8.449, 6.265], [3.357, 1.04, 4.647], [5.618, 9.646, 3.92], [1.633, 5.657, 10.751], [1.935, 7.626, 4.434], [4.239, 6.588, 4.14], [10.618, 8.406, 6.69], [9.232, 6.747, 1.178], [8.467, 0.162, 6.385], [0.249, 7.904, 9.332], [7.633, 4.312, 0.449], [6.065, 9.336, 8.919], [5.649, 0.01, 6.382], [1.652, 3.186, 1.347], [6.617, 1.6, 4.839], [4.373, 2.479, 6.699], [5.453, 5.073, 1.79], [2.6, 4.06, 8.401], [1.111, 10.554, 4.885], [1.138, 2.363, 4.474], [4.32, 4.23, 10.515], [8.691, 2.991, 4.042], [4.422, 5.557, 6.503], [7.365, 10.578, 1.086]], "Si": [[6.544, 8.264, 7.852], [2.345, 7.498, 2.771], [8.967, 3.509, 10.816], [7.057, 0.867, 6.273], [7.682, 1.88, 3.534], [5.248, 9.559, 5.487], [5.874, 5.58, 7.208], [1.773, 0.903, 4.173]], "Ti": [[3.006, 6.213, 5.515], [2.64, 1.616, 1.034], [4.675, 8.914, 2.358], [3.436, 0.486, 6.896]]}}, "structure_relaxed_by_dft": {"cubic_cell_side_angstrom": 10.857, "positions_angstrom": {"Al": [[6.987, 3.061, 8.659], [4.879, 5.152, 3.474]], "Hf": [[5.691, 3.21, 0.849], [9.426, 1.443, 7.762], [1.527, 6.572, 8.787], [4.712, 2.559, 4.73], [1.511, 0.466, 9.062], [8.908, 7.4, 5.977], [1.068, 9.783, 1.41], [7.34, 6.233, 1.397], [8.177, 9.437, 2.806], [8.114, 4.702, 4.666], [4.133, 2.856, 8.706], [1.009, 3.482, 6.858], [6.526, 9.065, 10.764], [4.181, 6.193, 10.814], [9.726, 9.151, 8.753], [9.07, 0.176, 0.274], [0.124, 5.99, 1.325], [1.21, 3.744, 9.992], [1.469, 8.92, 6.035], [1.411, 3.963, 3.285]], "O": [[4.846, 9.786, 0.885], [1.108, 7.82, 1.781], [6.052, 6.99, 10.745], [1.651, 0.629, 2.51], [0.227, 2.173, 9.043], [8.119, 8.107, 7.798], [10.26, 4.434, 0.007], [2.23, 9.984, 7.656], [2.888, 9.115, 2.81], [9.961, 9.873, 1.879], [6.696, 8.173, 1.96], [5.967, 4.17, 4.517], [5.813, 6.775, 8.141], [8.66, 8.404, 4.37], [7.236, 5.727, 6.295], [3.599, 3.858, 3.659], [0.072, 10.348, 10.404], [6.667, 2.325, 2.359], [3.952, 0.781, 8.517], [3.332, 7.135, 9.388], [1.981, 5.776, 2.59], [7.487, 5.895, 3.304], [9.168, 2.121, 0.682], [1.941, 1.62, 7.14], [10.715, 10.741, 7.862], [8.577, 0.32, 9.235], [2.35, 10.772, 0.138], [2.181, 7.113, 6.906], [3.744, 7.299, 1.584], [7.25, 2.036, 7.303], [1.701, 4.738, 5.373], [8.62, 3.21, 9.172], [9.652, 5.737, 5.364], [2.58, 2.169, 10.04], [8.498, 8.932, 10.358], [10.537, 4.724, 2.761], [10.054, 2.897, 6.561], [4.242, 1.978, 1.543], [8.334, 0.398, 3.461], [0.406, 4.896, 8.301], [5.83, 4.214, 8.038], [5.943, 2.358, 9.863], [3.642, 9.441, 5.773], [6.144, 8.404, 6.204], [3.335, 1.01, 4.632], [5.642, 9.608, 3.89], [1.673, 5.625, 10.695], [1.803, 7.55, 4.457], [3.994, 6.659, 3.929], [10.516, 8.314, 6.751], [9.196, 6.805, 1.213], [8.399, 0.088, 6.383], [0.217, 7.856, 9.402], [7.595, 4.302, 0.448], [5.996, 9.312, 8.847], [5.578, 0.019, 6.328], [1.596, 3.131, 1.341], [6.609, 1.604, 4.813], [4.359, 2.482, 6.63], [5.405, 5.068, 1.777], [2.579, 4.056, 8.343], [1.067, 10.476, 4.878], [1.105, 2.322, 4.454], [4.308, 4.214, 10.419], [8.689, 2.958, 3.976], [4.412, 5.548, 6.275], [7.353, 10.531, 1.116]], "Si": [[6.469, 8.208, 7.811], [2.488, 7.375, 2.841], [8.938, 3.508, 10.763], [7.014, 0.84, 6.24], [7.678, 1.835, 3.496], [5.211, 9.49, 5.437], [5.813, 5.553, 7.089], [1.754, 0.871, 4.158]], "Ti": [[2.852, 6.179, 5.486], [2.633, 1.591, 1.029], [4.685, 8.891, 2.33], [3.426, 0.455, 6.852]]}}, "run_times": ["melt and quench on the learned potential PET-MAD-S 1.6 (with VASP's single points, to correct its pressure), 6 runs (98 to 101 atoms): 15,199 to 15,792 s each on 4 vCPUs (AMD EPYC).", "r²SCAN+rVV10 relaxation in VASP, 6 runs (98 to 101 atoms): 283 to 3,759 s each on 16 vCPUs (AMD EPYC, Intel Xeon).", "r²SCAN response to a field in VASP, 4 runs (98 to 101 atoms): 942 to 2,234 s each on 16 vCPUs (AMD EPYC, Intel Xeon).", "r²SCAN+rVV10 force constants in VASP, 4 runs (98 to 101 atoms): 640 to 841 s each on 16 vCPUs (AMD EPYC).", "r²SCAN+rVV10 elastic constants in VASP, 6 runs (98 to 101 atoms): 1,051 to 1,876 s each on 16 vCPUs (AMD EPYC, Intel Xeon).", "HSE06 levels in VASP, 4 runs (98 to 101 atoms): 140 to 418 s each on 16 vCPUs (AMD EPYC, Intel Xeon).", "r²SCAN optical spectrum in VASP, 4 runs (98 to 101 atoms): 543 to 1,079 s each on 16 vCPUs (AMD EPYC)."]}